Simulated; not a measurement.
{"formula": "LaPt4ZnAl2", "space_group": "R-3m", "property": "electric field gradients and quadrupole couplings", "method": {"name": "r²SCAN", "program": "dft", "known_error": "These runs use's own PAW data, which differ from the ground state's."}, "notes": ["The gradients are for atoms at rest. Vzz is the tensor's principal value of largest size. A coupling is the size of eQVzz/h, for the isotope's tabulated quadrupole moment Q (Stone, IAEA, INDC(NDS)-0833, 2021). A site's number counts its element's sites in the structure's order.", "Spin–orbit coupling is left out, which can move the gradients at and beside Pt. In our tests it moved some heavy elements' by next to nothing, and Bi's in Bi₂Se₃ by over half."], "caution": "Some of these results are doubtful; see the notes after them.", "values": {"sites": {"La": {"Vzz_1e21_V_per_m2": -8.65, "asymmetry": 0.0, "isotope": "139La", "quadrupole_coupling_size_MHz": 43.1, "highest_NQR_line_MHz": 9.24}, "Pt1": {"Vzz_1e21_V_per_m2": 1.99, "asymmetry": 0.0, "Vzz_axis": "along c (towards a neighbouring Al)"}, "Pt2": {"Vzz_1e21_V_per_m2": -1.65, "asymmetry": 0.0, "Vzz_axis": "along c (towards a neighbouring Zn)"}, "Zn": {"Vzz_1e21_V_per_m2": 0.33, "asymmetry": 0.0, "isotope": "67Zn", "quadrupole_coupling_size_MHz": 0.959, "highest_NQR_line_MHz": 0.288}, "Al": {"Vzz_1e21_V_per_m2": 2.16, "asymmetry": 0.0, "isotope": "27Al", "quadrupole_coupling_size_MHz": 7.66, "highest_NQR_line_MHz": 2.3}}}, "structure": {"cell": {"a": 4.26, "c": 26.914}, "sites": [["La", "3a", 0, 0, 0], ["Pt", "6c", 0, 0, 0.1348], ["Pt", "6c", 0, 0, 0.4057], ["Zn", "3b", 0, 0, 0.5], ["Al", "6c", 0, 0, 0.2356]], "relaxed_in": "r²SCAN", "starting_structure": "a calculated one from the Alexandria database"}, "ground_state": {"method": "r²SCAN", "program": "dft", "energy_above_hull_meV_per_atom": 33, "magnetic_order": "none"}, "notes_on_the_results": {"notes": ["At Pt1, a coarser mesh of k-points changes the gradient by 5%.", "At Pt2, a coarser mesh of k-points changes the gradient by 6%.", "By Löwdin's projections in the DFT code, Pt1's d orbitals hold 9.17 electrons, and dxy + dx²−y² − (dxz + dyz)/2 − dz² is +0.01, with z along the axis of Vzz; Pt2's d orbitals hold 9.07 electrons, and dxy + dx²−y² − (dxz + dyz)/2 − dz² is −0.11, with z along the axis of Vzz. These counts move charge from anions to cations, so they compare only between sites with like neighbours, and to about 0.03 electron. A positive imbalance makes Vzz more positive, but uneven p orbitals, which aren't counted, often outweigh it.", "The gradient at Pt1 and Pt2 is what is left of large parts that cancel.", "At La, Zn and Al, a coarser mesh of k-points may change the gradient by up to a quarter, or by 0.04 × 10²¹ V/m² where it is small.", "We haven't compared a gradient at Pt1 and Pt2 with measurement, so the known error doesn't cover it."]}, "run_times": {"this_property": ["r²SCAN single point with electric field gradients (8 atoms, 3,267 k-points): 1.9 min on 4 vCPUs (Intel Xeon).", "r²SCAN single point with electric field gradients on a coarser k-mesh as a check (8 atoms, 1,350 k-points): 69 s on 4 vCPUs (Intel Xeon).", "r²SCAN single point (8 atoms, 722 k-points): 22 s on 4 vCPUs (Intel Xeon).", "Together these used 14 vCPU-minutes."]}}